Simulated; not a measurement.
{"formula": "Ba3SrZn2W2O12", "space_group": "R3m", "property": "electronic permittivity and Born charges", "method": {"name": "HSE06 perturbation theory, with the ions held, on the structure from r²SCAN", "program": "dft", "known_error": "In our tests of HSE06 on 19 crystals without moments, the electronic permittivity was typically 2% from the measured one, and at worst 35% too low."}, "notes": ["The indices and the reflectance, at normal incidence, hold well below the gap and above the vibrations, and the polarisability is by Clausius and Mossotti's relation. A single permittivity is a mean over directions, and the single index and the reflectance follow from the mean electronic permittivity. The principal indices are listed lowest first, and the birefringence is their spread.", "Tensors have x along a and y in the plane of a and b, and a Born tensor is that of the atom at its site's listed position, with a row for each direction of the field. An element's sites are numbered in the structure's order.", "The structure's stability wasn't tested in HSE06.", "The values leave out spin–orbit coupling.", "The remaining notes are on the crystal's structure and ground state.", "In a wide-gap oxide of Ti, V, Nb, Ta, Mo or W, the gap in r²SCAN is typically 0 to 15% below the measured edge of absorption, by our tests."], "values": {"electronic_permittivity": 4.28, "refractive_index": 2.07, "principal_refractive_indices": [2.069, 2.069, 2.069], "birefringence": 0.001, "reflectance_below_the_gap": 0.121, "electronic_polarisability_Å3_per_formula_unit": 32.9, "electronic_permittivity_tensor": [[4.28, 0, 0], [0, 4.28, 0], [0, 0, 4.28]], "born_charges_e": [{"site": "Ba1", "mean": 2.79, "tensor": [[2.8, 0, 0], [0, 2.8, 0], [0, 0, 2.77]]}, {"site": "Ba2", "mean": 2.79, "tensor": [[2.81, 0, 0], [0, 2.81, 0], [0, 0, 2.73]]}, {"site": "Ba3", "mean": 2.79, "tensor": [[2.78, 0, 0], [0, 2.78, 0], [0, 0, 2.81]]}, {"site": "Sr", "mean": 2.62, "tensor": [[2.6, 0, 0], [0, 2.6, 0], [0, 0, 2.67]]}, {"site": "Zn1", "mean": 3.17}, {"site": "Zn2", "mean": 3.17, "tensor": [[3.17, 0, 0], [0, 3.17, 0], [0, 0, 3.16]]}, {"site": "W1", "mean": 7.15, "tensor": [[7.12, 0, 0], [0, 7.12, 0], [0, 0, 7.22]]}, {"site": "W2", "mean": 7.09, "tensor": [[7.13, 0, 0], [0, 7.13, 0], [0, 0, 7.02]]}, {"site": "O1", "mean": -2.63, "tensor": [[-3.01, 0.63, 0.98], [0.63, -2.28, -0.57], [0.93, -0.54, -2.59]]}, {"site": "O2", "mean": -2.63, "tensor": [[-3.01, 0.63, 0.93], [0.63, -2.28, -0.54], [0.97, -0.56, -2.61]]}, {"site": "O3", "mean": -2.62, "tensor": [[-3.01, 0.74, 0.9], [0.74, -2.15, -0.52], [0.94, -0.54, -2.7]]}, {"site": "O4", "mean": -2.64, "tensor": [[-3.02, 0.63, 0.93], [0.63, -2.29, -0.53], [0.89, -0.52, -2.62]]}]}, "structure": {"cell": {"a": 5.716, "c": 27.984}, "sites": [["Ba", "3a", 0, 0, 0], ["Ba", "3a", 0, 0, 0.2499], ["Ba", "3a", 0, 0, 0.4997], ["Sr", "3a", 0, 0, 0.7498], ["Zn", "3a", 0, 0, 0.1246], ["Zn", "3a", 0, 0, 0.6251], ["W", "3a", 0, 0, 0.3756], ["W", "3a", 0, 0, 0.8739], ["O", "9b", 0.1576, 0.8424, 0.8339], ["O", "9b", 0.1599, 0.8401, 0.3362], ["O", "9b", 0.1745, 0.8255, 0.0816], ["O", "9b", 0.1748, 0.8252, 0.5806]], "relaxed_in": "r²SCAN", "starting_structure": "a calculated one from the Materials Project"}, "ground_state": {"method": "r²SCAN", "program": "dft", "energy_above_hull_meV_per_atom": 6, "magnetic_order": "none"}, "run_times": {"this_property": ["HSE06 single point (20 atoms, 16 k-points): 14 s on 16 vCPUs (AMD EPYC).", "HSE06 DFPT permittivity and Born charges with their ground state (20 atoms, 16 k-points, further k-points of its own for the field's response): 73 s on 16 vCPUs (AMD EPYC).", "Together these used 23 vCPU-minutes."]}}